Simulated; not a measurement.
{"formula": "HgCdS2", "space_group": "R-3m", "property": "spin–orbit splittings at the band edges", "method": {"name": "r²SCAN with spin–orbit coupling", "program": "dft", "known_error": "In our tests on 11 semiconductors with no atom heavier than tellurium, r²SCAN's split-off energies were typically 5% under the measured ones (in Carrier and Wei, arXiv:cond-mat/0403409), while its gaps are usually too narrow, and its spin splittings have had only one test against measurement (Sakano et al., arXiv:1205.3005)."}, "notes": ["The bands, and so the gap, were made self-consistent with spin–orbit coupling, with no atom moved.", "The crystal has an inversion, which with time reversal keeps every level twofold, so no band's spins are split.", "Coordinates of k are in the reciprocal axes of the conventional cell.", "The remaining notes are on the crystal's structure and ground state.", "Without spin–orbit coupling, a narrow gap in r²SCAN+rVV10 of a compound of Sb, Te, Hg or Tl can be too wide as well as too narrow."], "caution": "The crystal's structure or ground state is in some doubt; see the notes after the results.", "values": {"r²SCAN_gap_without_the_coupling_eV": 1.1, "r²SCAN_gap_with_the_coupling_eV": 1.12, "valence_top_at": "near k = (0, 0.38, 0.93)", "conduction_bottom_at": "Γ", "valence_spin_splitting_meV": 0, "valence_spin_splitting_coefficient_α_eV_Å": 0, "conduction_spin_splitting_meV": 0, "conduction_spin_splitting_coefficient_α_eV_Å": 0}, "structure": {"cell": {"a": 4.06, "c": 21.81}, "sites": [["Hg", "3a", 0, 0, 0], ["Cd", "3b", 0, 0, 0.5], ["S", "6c", 0, 0, 0.1059]], "relaxed_in": "r²SCAN+rVV10", "starting_structure": "a calculated one from the Alexandria database"}, "ground_state": {"method": "r²SCAN+rVV10", "program": "dft", "energy_above_hull_meV_per_atom": 106, "magnetic_order": "none"}, "notes_on_the_results": {"notes": ["Without the coupling, neither edge is a threefold level that lies clear of the other bands, so no split-off energy is given.", "The remaining notes are on the crystal's structure and ground state.", "Another structure of this formula, one built by analogy in space group P-4m2, lies 80 meV per atom below the crystal."]}, "run_times": {"this_property": ["r²SCAN single point, 2 runs (4 atoms): 8 s (108 k-points) and 16 s (400 k-points) on 4 vCPUs (Intel Xeon).", "r²SCAN single point with band energies, 2 runs (4 atoms, 108 k-points): 5 s (bands at 19 k-points) and 7 s (bands at 68 k-points) on 4 vCPUs (Intel Xeon).", "r²SCAN+SOC single point with band energies (4 atoms, 108 k-points, with a search for the band edges over many further k-points): 6 s on 16 vCPUs (AMD EPYC).", "Together these used 4.0 vCPU-minutes."]}}